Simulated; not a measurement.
{"formula": "BaCuGaF6", "space_group": "C2", "property": "Seebeck coefficient against doping and temperature", "of": {"carriers": "electrons"}, "method": {"name": "Boltzmann equation at a constant relaxation time, on HSE06's bands with spin–orbit coupling, as our own script fitted them to its levels and r²SCAN's", "program": "The DFT code and BoltzTraP2 26.3.1", "known_error": "In our only tests with gaps over 1 eV in r²SCAN, on three oxides and TiCoSb, whose gaps reach 2.2 eV, it fell short of all 14 measured coefficients, typically by a third."}, "notes": ["BoltzTraP2 interpolated the bands from 176 k-points that symmetry leaves distinct, and misses further points near the edges by about 1 meV.", "Each mass is that of one parabolic band with as many electrons and the same conductivity or Seebeck coefficient.", "The values without an axis are for grains of all orientations side by side. In so low a symmetry the axes are the conductivity's principal ones, which are found anew at each doping and temperature.", "While one sign of carrier conducts, the coefficient depends on how the relaxation time changes with energy, and not on its length. The second set of values has scattering in proportion to the density of states, which in doped crystals missed measurements by more, nearly always falling short, and sometimes had the wrong sign.", "The highest power factor is sought among the dopings of 10¹⁷ to 10²¹ per cm³ that give the coefficient the carriers' own sign, and leave the Fermi level within 0.5 eV of the gap.", "Doping only moves the Fermi level in the static crystal's bands, which is crude at 10²¹ per cm³. Phonon drag and polarons are left out, and whether the crystal can be so doped or so heated isn't calculated.", "The remaining notes are on the crystal's structure and ground state.", "r²SCAN puts Cu's and Ag's filled d levels too high, so such a compound's gap is typically 1 to 2 eV too narrow, and can close."], "caution": "Some of these results are doubtful; see the notes after them.", "values": {"net_doping_per_cm3": [1e+18, 1e+19, 1e+20, 1e+21], "seebeck_coefficient_microvolt_per_K": {"300 K": [-427, -235, -80, null], "600 K": [-517, -321, -142, null], "900 K": [-570, -373, -186, null]}, "seebeck_coefficient_with_scattering_by_density_of_states_microvolt_per_K": {"300 K": [-378, -191, -55, null], "600 K": [-470, -275, -105, null], "900 K": [-522, -326, -143, null]}, "seebeck_coefficient_by_axis_microvolt_per_K": {"best conducting": {"300 K": [-427, -234, -80, null], "600 K": [-517, -321, -141, null], "900 K": [-570, -373, -186, null]}, "second": {"300 K": [-427, -235, -81, null], "600 K": [-518, -321, -142, null], "900 K": [-571, -373, -186, null]}, "third": {"300 K": [-427, -235, -80, null], "600 K": [-517, -321, -141, null], "900 K": [-570, -373, -185, null]}}, "conductivity_over_relaxation_time_1e18_per_ohm_m_s": {"300 K": [0.047, 0.47, 4.6, null], "600 K": [0.046, 0.46, 4.5, null], "900 K": [0.045, 0.45, 4.4, null]}, "conductivity_over_relaxation_time_by_axis_1e18_per_ohm_m_s": {"best conducting": {"300 K": [0.053, 0.53, 5.2, null], "600 K": [0.052, 0.52, 5.1, null], "900 K": [0.051, 0.51, 5.0, null]}, "second": {"300 K": [0.045, 0.45, 4.4, null], "600 K": [0.044, 0.44, 4.3, null], "900 K": [0.043, 0.43, 4.3, null]}, "third": {"300 K": [0.042, 0.42, 4.1, null], "600 K": [0.041, 0.41, 4.1, null], "900 K": [0.041, 0.41, 4.0, null]}}, "fermi_level_above_the_conduction_band_bottom_eV": {"300 K": [-0.06, 0.0, 0.12, null], "600 K": [-0.18, -0.06, 0.11, null], "900 K": [-0.32, -0.14, 0.08, null]}, "conductivity_mass_in_electron_masses": {"300 K": [0.6, 0.6, 0.62, null], "600 K": [0.61, 0.61, 0.62, null], "900 K": [0.63, 0.63, 0.63, null]}, "seebeck_mass_in_electron_masses": {"300 K": [0.6, 0.6, 0.6, null], "600 K": [0.6, 0.6, 0.61, null], "900 K": [0.6, 0.61, 0.61, null]}, "highest_power_factor_over_relaxation_time_1e10_W_per_m_K2_s": {"300 K": 3.3, "600 K": 9.1, "900 K": 16}, "doping_at_that_power_factor_per_cm3": {"300 K": 4e+19, "600 K": 1e+20, "900 K": 2e+20}, "seebeck_coefficient_at_that_power_factor_microvolt_per_K": {"300 K": -130, "600 K": -131, "900 K": -134}, "gap_of_these_bands_eV": 3.36}, "structure": {"cell": {"a": 5.566, "b": 9.66, "c": 5.245, "beta": 92.63}, "sites": [["Ba", "2a", 0, 0, 0], ["Cu", "2b", 0, 0.3341, 0.5], ["Ga", "2b", 0, 0.678, 0.5], ["F", "4c", 0.1785, 0.543, 0.3359], ["F", "4c", 0.1846, 0.821, 0.3366], ["F", "4c", 0.2258, 0.693, 0.7764]], "relaxed_in": "r²SCAN", "starting_structure": "a calculated one from the Alexandria database"}, "ground_state": {"method": "r²SCAN", "program": "dft", "energy_above_hull_meV_per_atom": 127, "magnetic_order": "none"}, "notes_on_the_results": {"notes": ["The bands are r²SCAN's, corrected by a fit to HSE06's own levels at 52 k-points. Near the edges the fit misses a point that is left out of it by about 1 meV, on average.", "The bands have a gap of 3.36 eV, against a gap of 1.77 eV in r²SCAN with spin–orbit coupling.", "Within 0.3 eV of their bottom, the conduction bands have minima at Γ (one valley).", "A null Seebeck coefficient at one doping is where the Fermi level would lie over 0.5 eV beyond the gap, which wasn't calculated."]}, "run_times": {"this_property": ["r²SCAN+SOC single point with band energies, 5 runs (9 atoms, 64 k-points): from 6 s (bands at 14 k-points) to 31 s (bands at 86 k-points) on 16 vCPUs, summing to 67 s.", "Gaussian-process model of a hybrid's correction to the bands, 3 runs: 2 to 3 s each on 4 vCPUs (AMD EPYC), summing to 7 s.", "HSE06+SOC single point with band energies, 2 runs (9 atoms, 36 k-points, light settings): 52 s (bands at 21 k-points) and 83 s (bands at 17 k-points) on 16 vCPUs.", "BoltzTraP2, band interpolation and Boltzmann transport (9 atoms, 12 bands, 176 irreducible k-points): 10 s on 4 vCPUs (AMD EPYC).", "BoltzTraP2, band interpolation and search for valleys (9 atoms, 12 bands, 176 irreducible k-points): 3 s on 4 vCPUs (AMD EPYC).", "Together these used 55 vCPU-minutes."]}}